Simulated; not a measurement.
{"formula": "TlTaO3", "space_group": "P-31c", "property": "relaxed structure and formation energy", "method": {"name": "r²SCAN+rVV10", "program": "our DFT code", "known_error": "On layered crystals in our tests, it missed measured formation enthalpies by 0.08 eV per atom and volumes by 1.9% on average. Its competing phases and elements may have used any of our builds. Put on one zero, their energies agreed within 0.13 meV per atom in nine of ten, but about one magnetic run in fifty ended in another state."}, "notes": ["A learned potential took the relaxation's first steps, and DFT finished it. No distortion of lower symmetry was looked for, except any that an order of spins or orbitals brings, so the crystal may be unstable against one.", "The values with spin–orbit coupling rest on a further run, with no atom moved. All the others leave it out. In our tests on six compounds, our DFT code and VASP differed by 0.01 eV per atom on average in the coupling's effect on the formation energy.", "The hull is built from a list of measured and predicted phases of these elements, in the same method. Most of those were relaxed by a learned potential and then loosely by DFT, which in a few left the potential's cell as it was.", "In our tests the cohesive energies of 22 transition metals missed by 0.4 eV per atom on average, and a compound carries its elements' errors in proportion.", "Without spin–orbit coupling, which lowers free atoms of Tl, Pb, Bi and Po, the cohesive energy is too high.", "A label such as Ta1 counts that element's sites, in the structure's order.", "The formation energy is relative to hcp Tl, bcc Ta and O₂ molecules.", "The gap in r²SCAN+rVV10 is typically 20 to 30% too narrow, by our tests.", "With spin–orbit coupling a gap in r²SCAN+rVV10 is usually too narrow, so it needn't be nearer the real one than the gap without."], "structure": {"cell": {"a": 5.353, "c": 13.563}, "sites": [["Tl", "4f", "1/3", "2/3", 0.5596], ["Ta", "2a", 0, 0, 0.25], ["Ta", "2c", "1/3", "2/3", 0.25], ["O", "12i", 0.0596, 0.3334, 0.168]], "relaxed_in": "r²SCAN+rVV10", "before_relaxation": {"source": "a calculated one from the Open Quantum Materials Database", "space_group": "P-31c", "cell": {"a": 5.379, "c": 13.508}, "sites": [["Tl", "4f", "1/3", "2/3", 0.5578], ["Ta", "2a", 0, 0, 0.25], ["Ta", "2c", "1/3", "2/3", 0.25], ["O", "12i", 0.0612, 0.3334, 0.1665]]}}, "values": {"formation_energy_eV_per_atom": -2.475, "energy_above_hull_meV_per_atom": 39, "cohesive_energy_eV_per_atom": 6.32, "band_gap_eV": 2.35, "gap_is_direct": false, "least_direct_gap_eV": 3.48, "density_g_per_cm3": 8.55, "volume_Å3_per_atom": 16.83, "magnetic_order": "none", "formation_energy_with_spin_orbit_eV_per_atom": -2.439, "band_gap_with_spin_orbit_eV": 2.2, "least_direct_gap_with_spin_orbit_eV": 3.03, "dimensions_of_bonding": 2, "is_polar": false, "nearest_neighbours_Å": {"Ta–O": 1.99, "Tl–O": 2.57}, "neighbours": {"Tl": "3 O at 2.57 Å [TlO₃ trigonal pyramid]", "Ta1": "6 O at 1.99 Å [TaO₆ octahedron, angles 78 to 101°]", "Ta2": "6 O at 1.99 Å [TaO₆ octahedron, angles 78 to 101°]", "O": "2 Ta at 1.99 Å (102° apart) and 1 Tl at 2.57 Å"}, "shortest_distances_of_other_pairs_Å": {"Ta–Ta": 3.09, "Tl–Tl": 3.49}, "lowest_mixture_of_other_formulas": [{"formula": "TlTa5O13", "space_group": "Pbcm", "share_of_atoms": 0.633, "formation_energy_eV_per_atom": -2.977, "structure_is_by_analogy": true}, {"formula": "Tl5TaO5", "space_group": "Cmc2_1", "share_of_atoms": 0.367, "formation_energy_eV_per_atom": -1.53, "structure_is_by_analogy": true}], "energy_above_that_mixture_meV_per_atom": -28}, "notes_on_the_results": {"notes": ["Through its 3 O, Tl shares corners with 6 Ta. Through its 6 O, each Ta shares edges with 3 Ta, and corners with 6 Tl.", "The strongest bonds, judged by their lengths, form layers, and the shortest contact between those is Tl–Tl at 3.49 Å.", "The crystal lies 39 meV per atom above another structure of this formula, one from the Materials Project in space group C2/c. That structure has a formation energy of −2.513 eV per atom and 14.9 Å³ per atom, and is listed with 40 atoms in its primitive cell. On its own mesh of k-points, that structure's gap is 1.2 eV in r²SCAN+rVV10.", "No moments survive from a start with parallel spins.", "The band gap is indirect, from Γ to a point near k = (0.34, 0.32, 0.21). The least direct gap lies at a point near k = (0.03, 0.01, 0). Here k is in the reciprocal axes of the conventional cell."]}, "run_times": {"relaxation_and_ground_state": ["The learned potential PET-MAD, first guess at the structure, which DFT may not use (20 atoms): 19 s on 4 vCPUs (AMD EPYC).", "Our DFT code, r²SCAN+rVV10 single point, 2 runs (20 atoms): 8 s (32 k-points) and 17 s (48 k-points, spin-polarised) on 4 vCPUs (Intel Xeon).", "Our DFT code, r²SCAN+rVV10 relaxation, 2 runs (20 atoms): 4 s (147 k-points, 2 steps) and 15 s (48 k-points, 8 steps) on 16 vCPUs.", "Our DFT code, r²SCAN+rVV10 single point with band energies, 4 runs (20 atoms, 48 k-points): from 6 s (bands at 15 k-points) to 14 s (bands at 42 k-points) on 16 vCPUs (Intel Xeon), summing to 41 s.", "Our DFT code, r²SCAN+rVV10+SOC single point with band energies, 2 runs (20 atoms, 32 k-points): 19 s (bands at 10 k-points) and 23 s (with a search for the band edges over many further k-points) on 16 vCPUs (Intel Xeon).", "Together these used 30 vCPU-minutes."]}}